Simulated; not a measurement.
{"formula": "ThSe2", "space_group": "Pnma", "property": "effective masses", "method": {"name": "r²SCAN+rVV10 without spin–orbit coupling or phonons, as the bare bands' conductivity masses, averaged over each edge's carriers at 300 K", "program": "The DFT code and BoltzTraP2 26.3.1", "known_error": "We have no test on the bands of thorium, whose masses depend strongly on the functional."}, "notes": ["A carrier's mass is the harmonic mean over directions.", "The distance to the next band is the least at one k-point, among the states within 0.1 eV of the edge.", "In reality an actinide's 5f bands are much changed by spin–orbit coupling and by correlation, which are left out, so the figures for any edge that is made of them are only a rough guide.", "The remaining notes are on the crystal's structure and ground state.", "With spin–orbit coupling a gap in r²SCAN+rVV10 is usually too narrow, so it needn't be nearer the real one than the gap without."], "caution": "The crystal's structure or ground state is in some doubt; see the notes after the results.", "values": {"electron_mass_mₑ": 0.74, "electron_masses_by_direction_mₑ": {"along c": 0.61, "along a": 0.7, "along b": 1.0}, "electron_density_of_states_mass_mₑ": 0.78, "effective_density_of_conduction_states_at_300_K_per_cm3": 1.7e+19, "conduction_bottom_at": "Γ", "distance_to_the_next_conduction_band_eV": 0.64, "hole_mass_mₑ": 0.55, "hole_masses_by_direction_mₑ": {"along c": 0.38, "along b": 0.57, "along a": 0.93}, "hole_density_of_states_mass_mₑ": 0.59, "effective_density_of_valence_states_at_300_K_per_cm3": 1.1e+19, "valence_top_at": "Γ", "distance_to_the_next_valence_band_eV": 0.04}, "structure": {"cell": {"a": 7.599, "b": 4.428, "c": 9.077}, "sites": [["Th", "4c", 0.2518, 0.25, 0.1213], ["Se", "4c", 0.0289, 0.25, 0.8357], ["Se", "4c", 0.1405, 0.25, 0.4298]], "relaxed_in": "r²SCAN+rVV10", "starting_structure": "a measured one from the Crystallography Open Database"}, "ground_state": {"method": "r²SCAN+rVV10", "program": "dft", "energy_above_hull_meV_per_atom": 0, "magnetic_order": "none"}, "notes_on_the_results": {"notes": ["The remaining notes are on the crystal's structure and ground state.", "At its size, the gap in r²SCAN+rVV10 is typically 20 to 40% too narrow, by our tests, and can be under half the real one."]}, "run_times": {"this_property": ["r²SCAN+rVV10 single point with band energies, 6 runs (12 atoms, 72 k-points): from 10 s (bands at 40 k-points) to 49 s (bands at 261 k-points) on 16 vCPUs, summing to 2.8 min.", "BoltzTraP2, band interpolation and Boltzmann transport (12 atoms, 4 bands, 697 irreducible k-points): 21 s on 4 vCPUs (AMD EPYC).", "Together these used 46 vCPU-minutes."]}}